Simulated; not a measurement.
{"formula": "VPd7", "space_group": "I4/mmm", "property": "magnetic moments under pressure", "method": {"name": "r²SCAN, from cells of slightly less and more volume with the shape and atoms relaxed, at 0 K", "program": "dft", "known_error": "In our tests of r²SCAN on three strongly magnetic metals, the net moment's fall with pressure was within 12% of the measured one in two of them, but three times too small in YFe₂, and in 29 crystals whose d ln m/d ln V was 1 or more, another meta-GGA found no magnetic order in half, and typically differed by a factor of two in the rest."}, "notes": ["The remaining notes are on the crystal's structure and ground state.", "r²SCAN can give a metal moments that are too large, or that the real one lacks, and can choose the wrong order."], "structure": {"cell": {"a": 3.883, "c": 15.594}, "sites": [["V", "2a", 0, 0, 0], ["Pd", "2b", 0, 0, 0.5], ["Pd", "4e", 0, 0, 0.2508], ["Pd", "8g", 0, 0.5, 0.1204]], "relaxed_in": "r²SCAN", "starting_structure": "a calculated one from the Alexandria database"}, "values": {"log_moment_slope_with_log_volume": 2.44, "hydrostatic_bulk_modulus_GPa": 182}, "ground_state": {"method": "r²SCAN", "program": "dft", "energy_above_hull_meV_per_atom": 10, "magnetic_order": "antiferromagnetic"}, "notes_on_the_results": {"notes": ["With 2% less and more volume (steps of 0.02 in ln V), and the shape and atoms relaxed, in the same magnetic order, the pressure changes by +3.84 and −3.45 GPa, which is a bulk modulus of 182 GPa. Each 1% of volume changes a by 0.31% and c by 0.38%.", "The integral of the spin density's size, which is 0.25 μB per atom, changes by −5.29% when squeezed and by +4.46% when stretched, so d ln m/d ln V is 2.44."]}, "run_times": {"this_property": ["r²SCAN relaxation in a fixed cell, 8 runs (16 atoms, 400 k-points, spin-polarised): from 53 s to 1.8 min (both of those: 3 steps) on 16 vCPUs (AMD EPYC), summing to 9.0 min."]}}